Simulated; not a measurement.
{"formula": "Pr2Rh3Si", "space_group": "R-3m", "property": "plasma frequency and Fermi velocity", "method": {"name": "r²SCAN", "program": "Our DFT code and BoltzTraP2 26.3.1", "known_error": "In our tests on 28 metals, its plasma frequencies missed the measured ones by 13% in the median and were mostly too high, most of all in the magnets Fe and FeSn, at 1.7 and 2.6 times the measured."}, "notes": ["BoltzTraP2 interpolated the bands from 518 irreducible k-points. The sums over the Fermi surface are at 300 K, without spin–orbit coupling. The plasma frequency is Drude's, unscreened. All electrons are taken to have one mean free path λ, which isn't calculated. Correlations that make electrons heavier are left out.", "The remaining notes are on the crystal's structure and ground state.", "Pr is calculated as trivalent, with its 4f electrons held in the core, so their moment and levels are left out. Its PAW file is pslibrary's, regenerated with an added f projector that was set by agreement with VASP."], "structure": {"cell": {"a": 5.667, "c": 11.876}, "sites": [["Pr", "6c", 0, 0, 0.3711], ["Rh", "9d", 0.5, 0, 0.5], ["Si", "3a", 0, 0, 0]], "relaxed_in": "r²SCAN", "starting_structure": "a calculated one from the Materials Project"}, "values": {"plasma_frequency_eV": 4.61, "rms_fermi_velocity_1e5_m_per_s": 5.5, "resistivity_times_mean_free_path_1e-16_ohm_m2": 13.2, "lowest_plasma_frequency_eV": 4.01, "highest_plasma_frequency_eV": 5.62, "resistivity_times_mean_free_path_along_best_axis_1e-16_ohm_m2": 9.37, "resistivity_times_mean_free_path_along_worst_axis_1e-16_ohm_m2": 16.5}, "ground_state": {"method": "r²SCAN", "program": "our DFT code", "energy_above_hull_meV_per_atom": 58, "magnetic_order_without_4f_moments": "none"}, "notes_on_the_results": {"notes": ["The plasma frequency is 4.01 eV in the ab plane and 5.62 along c, with a root mean square of 4.61. On their own k-mesh, these sums have 0.49 states per eV and atom at the Fermi level.", "The resistivity times λ is 16.5 × 10⁻¹⁶ Ω m² in the ab plane and 9.37 along c, with a harmonic mean of 13.2."]}, "run_times": {"this_property": ["Our DFT code, r²SCAN single point with band energies, 2 runs (6 atoms, 500 k-points): 12 s (bands at 77 k-points) and 19 s (bands at 231 k-points) on 4 vCPUs (AMD EPYC).", "Our DFT code, r²SCAN single point with band energies, 3 runs (6 atoms, 500 k-points): from 9 s (bands at 320 k-points) to 11 s (bands at 518 k-points) on 16 vCPUs (AMD EPYC), summing to 30 s.", "BoltzTraP2, band interpolation and Boltzmann transport, 3 runs (6 atoms): from 4 s (4 bands, 77 irreducible k-points) to 6 s (5 bands, 518 irreducible k-points) on 4 vCPUs (AMD EPYC), summing to 15 s.", "Together these used 11 vCPU-minutes."]}}